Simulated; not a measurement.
{"formula": "Cs2Ba3(P2O7)2", "space_group": "P2_12_12_1", "property": "formation and cohesive energy", "units": {"formation energy": "eV per atom", "cohesive energy": "eV per atom"}, "notes": ["These energies are for 0 K, without zero-point motion, and without spin–orbit coupling unless their method names it.", "The starting structure is a measured one from the Crystallography Open Database, with 92 atoms in the primitive cell.", "A method without structure_from relaxed the crystal itself. Its time sums all of its runs on this crystal, with any search of magnetic orders. A method with structure_from starts from that ground state, whose runs its time leaves out, and so does one with relaxed_again_from, which then relaxes the crystal by its own method. Runs on elements and free atoms, which many crystals share, are mostly left out too. Machines differ, so like runs' times can differ severalfold. K-points are counted before symmetry."], "calculated": {"the local density approximation": [{"method": "LDA", "program": "our DFT code", "notes": ["Its PAW files were made for PBE, and in tests two programs' LDA formation energies typically differed by 0.01 eV per atom, and by 0.02 in oxides."], "values": {"formation energy": -2.942}, "vCPU_hours": 1.9, "longest_run": "Our DFT code, LDA single point with band energies (92 atoms, 8 k-points, bands at 28 k-points): 2.1 min on 16 vCPUs (Intel Xeon)"}], "GGAs": [{"method": "BLYP", "program": "our DFT code", "values": {"formation energy": -2.658}, "vCPU_hours": 3.3, "longest_run": "Our DFT code, BLYP single point with band energies (92 atoms, 8 k-points, bands at 33 k-points): 3.0 min on 16 vCPUs (Intel Xeon)"}, {"method": "PBE", "program": "VASP 6.6.1", "values": {"formation energy": -2.628}}, {"method": "PBE", "program": "our DFT code", "values": {"formation energy": -2.621}, "vCPU_hours": 2.5, "longest_run": "Our DFT code, PBE single point with band energies (92 atoms, 8 k-points, bands at 33 k-points): 3.3 min on 16 vCPUs (Intel Xeon)"}, {"method": "PBEsol", "program": "our DFT code", "values": {"formation energy": -2.699}, "vCPU_hours": 1.8, "longest_run": "Our DFT code, PBEsol single point with band energies (92 atoms, 8 k-points, bands at 28 k-points): 2.8 min on 16 vCPUs (Intel Xeon)"}, {"method": "PBEsol", "program": "VASP 6.6.1", "values": {"formation energy": -2.707}}, {"method": "revPBE", "program": "our DFT code", "values": {"formation energy": -2.49}, "vCPU_hours": 2.6, "longest_run": "Our DFT code, revPBE single point with band energies (92 atoms, 8 k-points, bands at 33 k-points): 4.2 min on 16 vCPUs (Intel Xeon)"}, {"method": "RPBE", "program": "our DFT code", "values": {"formation energy": -2.483}, "vCPU_hours": 3.1, "longest_run": "Our DFT code, RPBE single point (92 atoms, 24 k-points): 3.4 min on 16 vCPUs (Intel Xeon)"}], "GGAs with dispersion forces": [{"method": "BEEF-vdW", "program": "VASP 6.6.1", "values": {"formation energy": -2.666}}, {"method": "optB86b-vdW", "program": "VASP 6.6.1", "values": {"formation energy": -2.762}}, {"method": "optB88-vdW", "program": "VASP 6.6.1", "values": {"formation energy": -2.808}}, {"method": "PBE+D3", "program": "our DFT code", "values": {"formation energy": -2.683}, "vCPU_hours": 1.5, "longest_run": "Our DFT code, PBE+D3 single point with band energies (92 atoms, 8 k-points, bands at 28 k-points): 80 s on 16 vCPUs (Intel Xeon)"}, {"method": "rev-vdW-DF2", "program": "VASP 6.6.1", "values": {"formation energy": -2.744}}, {"method": "revPBE+D3", "program": "our DFT code", "values": {"formation energy": -2.599}, "vCPU_hours": 2.2, "longest_run": "Our DFT code, revPBE+D3 single point (92 atoms, 8 k-points, spin-polarised): 2.6 min on 16 vCPUs (Intel Xeon)"}, {"method": "rVV10", "program": "VASP 6.6.1", "values": {"formation energy": -2.728}}, {"method": "vdW-DF-cx", "program": "VASP 6.6.1", "values": {"formation energy": -2.722}}, {"method": "vdW-DF2", "program": "VASP 6.6.1", "values": {"formation energy": -2.762}}, {"method": "vdW-DF3-opt2", "program": "VASP 6.6.1", "values": {"formation energy": -2.774}}], "meta-GGAs": [{"method": "LAK", "program": "VASP 6.6.1", "values": {"formation energy": -2.866}}, {"method": "MS2", "program": "VASP 6.6.1", "values": {"formation energy": -2.713}}, {"method": "revTPSS", "program": "VASP 6.6.1", "notes": ["In our tests this functional took one or more elements, which it isn't run on, to energies that seem too low by over 0.1 eV per atom. A compound could do the same."], "values": {"formation energy": -2.654}}, {"method": "r²SCAN", "program": "our DFT code", "values": {"formation energy": -2.846, "cohesive energy": 5.49}, "vCPU_hours": 1.6, "longest_run": "Our DFT code, r²SCAN single point with band energies (92 atoms, 8 k-points, bands at 9 k-points): 88 s on 16 vCPUs (AMD EPYC)"}, {"method": "r²SCAN", "program": "VASP 6.6.1", "values": {"formation energy": -2.85, "cohesive energy": 5.47}}, {"method": "r²SCAN+D3", "program": "our DFT code", "values": {"formation energy": -2.879}, "vCPU_hours": 2.1, "longest_run": "Our DFT code, r²SCAN+D3 single point (92 atoms, 24 k-points): 2.7 min on 16 vCPUs (Intel Xeon)"}, {"method": "r²SCAN+D4", "program": "our DFT code", "values": {"formation energy": -2.876}, "vCPU_hours": 4.8, "longest_run": "Our DFT code, r²SCAN+D4 single point with band energies (92 atoms, 8 k-points, bands at 28 k-points): 5.5 min on 16 vCPUs (Intel Xeon)"}, {"method": "r²SCAN+rVV10", "program": "our DFT code", "values": {"formation energy": -2.892, "cohesive energy": 5.6}, "vCPU_hours": 3.3, "longest_run": "Our DFT code, r²SCAN+rVV10 single point with band energies (92 atoms, 8 k-points, bands at 28 k-points): 5.4 min on 16 vCPUs (Intel Xeon)"}], "hybrid functionals": [{"method": "B3LYP", "program": "our DFT code", "values": {"formation energy": -2.814}, "vCPU_hours": 9.6, "longest_run": "Our DFT code, B3LYP relaxation (92 atoms, 4 k-points, 8 steps): 11 min on 32 vCPUs (Intel Xeon)"}, {"method": "HSE06", "program": "our DFT code", "values": {"formation energy": -2.739}, "vCPU_hours": 4.0, "longest_run": "Our DFT code, HSE06 relaxation (92 atoms, 4 k-points, 6 steps): 2.8 min on 32 vCPUs (AMD EPYC)"}, {"method": "HSE06", "program": "VASP 6.6.1", "values": {"formation energy": -2.749}}, {"method": "HSE06+D3", "program": "our DFT code", "values": {"formation energy": -2.824}, "vCPU_hours": 7.6, "longest_run": "Our DFT code, r²SCAN+rVV10 single point with band energies (92 atoms, 8 k-points, bands at 28 k-points): 4.5 min on 16 vCPUs (Intel Xeon)"}, {"method": "HSEsol", "program": "our DFT code", "values": {"formation energy": -2.814}, "vCPU_hours": 69, "longest_run": "Our DFT code, HSEsol relaxation (92 atoms, 4 k-points, 11 steps): 1.9 h on 32 vCPUs (Intel Xeon)"}, {"method": "PBE0", "program": "our DFT code", "values": {"formation energy": -2.754}, "vCPU_hours": 5.4, "longest_run": "Our DFT code, PBE0 relaxation (92 atoms, 4 k-points, 7 steps): 4.8 min on 32 vCPUs (Intel Xeon)"}, {"method": "r²SCAN0", "program": "our DFT code", "values": {"formation energy": -2.903}, "vCPU_hours": 8.0, "longest_run": "Our DFT code, r²SCAN0 relaxation (92 atoms, 4 k-points, 7 steps): 6.5 min on 32 vCPUs (Intel Xeon)"}, {"method": "r²SCANh", "program": "our DFT code", "values": {"formation energy": -2.87}, "vCPU_hours": 7.9, "longest_run": "Our DFT code, r²SCANh relaxation (92 atoms, 4 k-points, 6 steps): 7.4 min on 32 vCPUs (Intel Xeon)"}]}, "without_a_value": [{"methods": ["SCAN in VASP", "r²SCAN in ABINIT"], "why": "It gave no result. It was stopped before it finished."}, {"methods": ["AM05 in VASP"], "why": "It ran, and gave no value of this that we count. Its report says: Elemental O couldn't be calculated in AM05, so there is no formation energy."}, {"methods": ["r²SCAN-L in VASP"], "why": "Our set-up doesn't run it."}, {"methods": ["OFR2 in VASP"], "why": "Our set-up doesn't run it."}], "notes_on_the_results": {"notes_on_several_methods": [{"methods": "all", "note": "Its formation energy is from bcc Cs (space group Im-3m), bcc Ba (space group Im-3m), black P (space group Cmce; measured enthalpies usually start from red P or else from white P, which lies higher) and O₂ molecules."}]}}